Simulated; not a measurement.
{"formula": "VFeCo", "space_group": "I4mm", "property": "electric field gradients and quadrupole couplings", "method": {"name": "r²SCAN", "program": "dft", "known_error": "In our tests on 74 crystals, none a known magnet or with a U, 83 quadrupole couplings lay typically 10% from the measured ones, but small ones can be far off, and in four salts with nearly degenerate d orbitals Fe's Mössbauer splittings were mostly 1.6 to 3 times too large."}, "notes": ["The gradients are for atoms at rest. Vzz is the tensor's principal value of largest size. A coupling is the size of eQVzz/h, for the isotope's tabulated quadrupole moment Q (Stone, IAEA, INDC(NDS)-0833, 2021).", "The gradients are those of the magnetic state, whose order, uneven filling of the orbitals or slight distortion can give a site a gradient or an asymmetry that the structure's symmetry forbids. Where it makes a site's atoms differ, the largest is given. An NQR line leaves out the hyperfine field of that order, which would split it.", "The remaining notes are on the crystal's structure and ground state.", "r²SCAN puts the magnetic metals Cr, Fe and Co too low in energy beside many of their compounds, so one that has been made can seem unstable, most of all where that element is among its competing phases.", "r²SCAN can give a metal moments that are too large, or that the real one lacks, and can choose the wrong order."], "caution": "Some of these results are doubtful; see the notes after them.", "structure": {"cell": {"a": 2.926, "c": 8.419}, "sites": [["V", "2a", 0, 0, 0], ["Fe", "2a", 0, 0, 0.3328], ["Co", "2a", 0, 0, 0.6697]], "relaxed_in": "r²SCAN", "starting_structure": "a calculated one from the Alexandria database"}, "values": {"sites": {"V": {"Vzz_1e21_V_per_m2": 0.43, "asymmetry": 0.0, "Vzz_axis": "along c (along its bonds to Co and Fe)", "isotope": "51V", "quadrupole_coupling_size_MHz": 0.54, "highest_NQR_line_MHz": 0.116}, "Fe": {"Vzz_1e21_V_per_m2": -1.06, "asymmetry": 0.0}, "Co": {"Vzz_1e21_V_per_m2": -2.01, "asymmetry": 0.0, "isotope": "59Co", "quadrupole_coupling_size_MHz": 20.4, "highest_NQR_line_MHz": 4.37}}}, "ground_state": {"method": "r²SCAN", "program": "dft", "energy_above_hull_meV_per_atom": 83, "magnetic_order": "ferrimagnetic"}, "notes_on_the_results": {"notes": ["By Löwdin's projections, V's d orbitals hold 3.98 electrons, and dxy + dx²−y² − (dxz + dyz)/2 − dz² is −0.02, with z along the axis of Vzz. These counts move charge from anions to cations, so they compare only between sites with like neighbours, and to about 0.03 electron. A positive imbalance makes Vzz more positive, but uneven p orbitals, which aren't counted, often outweigh it.", "At Fe and Co, a coarser mesh of k-points may change the gradient by up to a quarter, or by 0.04 × 10²¹ V/m² where it is small."]}, "run_times": {"this_property": ["r²SCAN single point with electric field gradients, 2 runs (3 atoms, spin-polarised): 43 s (10,800 k-points) and 91 s (30,375 k-points) on 16 vCPUs (Intel Xeon).", "r²SCAN single point (3 atoms, 6,400 k-points, spin-polarised): 2.5 min on 4 vCPUs (Intel Xeon).", "Together these used 46 vCPU-minutes."]}}